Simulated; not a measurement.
{"formula": "Rh3InPbS2", "space_group": "R-3m", "property": "Seebeck coefficient against doping and temperature", "of": {"carriers": "electrons"}, "method": {"name": "Boltzmann equation at a constant relaxation time, on r²SCAN's bands with spin–orbit coupling", "program": "The DFT code and BoltzTraP2 26.3.1", "known_error": "In our tests on six undoped semimetals at 300 K, it had the wrong sign in four, and missed the measured coefficients by 9 to 177 μV/K. In later tests with the DFT code on ScAs and WSi₂, whose bands overlap by over 1 eV, it had the right signs, and missed their small coefficients by up to 7 μV/K. Our only test on a doped crystal whose bands overlap by over 0.1 eV in r²SCAN was Cu₃SbSe₄, which is really a semiconductor, and there it missed measured coefficients by up to 340 μV/K."}, "notes": ["Each mass is that of one parabolic band with as many electrons and the same conductivity or Seebeck coefficient. Those are of the electrons alone, and count the undoped crystal's own among them.", "The values without an axis are for grains of all orientations side by side.", "While one sign of carrier conducts, the coefficient depends on how the relaxation time changes with energy, and not on its length. The second set of values has scattering in proportion to the density of states, which in doped crystals missed measurements by more, nearly always falling short, and sometimes had the wrong sign. Among undoped semimetals it had the measured sign in CoSi, NbP, NbAs, TaAs and ScAs, but on r²SCAN's bands not in Fe₂VAl.", "Doping only moves the Fermi level in the static crystal's bands, which is crude at 10²¹ per cm³. Phonon drag and polarons are left out, and whether the crystal can be so doped or so heated isn't calculated."], "caution": "Some of these results are doubtful; see the notes after them.", "structure": {"cell": {"a": 5.683, "c": 13.796}, "sites": [["Rh", "9d", 0.5, 0, 0.5], ["In", "3b", 0, 0, 0.5], ["Pb", "3a", 0, 0, 0], ["S", "6c", 0, 0, 0.2829]], "relaxed_in": "r²SCAN", "starting_structure": "a calculated one from the Materials Project"}, "values": {"net_doping_per_cm3": [1e+18, 1e+19, 1e+20, 1e+21], "seebeck_coefficient_microvolt_per_K": {"300 K": [-15, -15, -16, -16], "600 K": [-12, -12, -14, -25], "900 K": [-4, -4, -6, -23]}, "seebeck_coefficient_with_scattering_by_density_of_states_microvolt_per_K": {"300 K": [20, 19, 14, -3], "600 K": [46, 46, 44, 22], "900 K": [47, 47, 47, 40]}, "seebeck_coefficient_by_axis_microvolt_per_K": {"a": {"300 K": [-24, -24, -24, -20], "600 K": [-28, -28, -29, -34], "900 K": [-24, -24, -26, -36]}, "c": {"300 K": [24, 24, 23, 16], "600 K": [53, 53, 51, 31], "900 K": [72, 72, 70, 45]}}, "conductivity_over_relaxation_time_1e18_per_ohm_m_s": {"300 K": [70, 70, 71, 83], "600 K": [74, 74, 75, 83], "900 K": [80, 80, 81, 86]}, "conductivity_over_relaxation_time_by_axis_1e18_per_ohm_m_s": {"a": {"300 K": [86, 87, 89, 110], "600 K": [90, 90, 91, 110], "900 K": [95, 95, 96, 110]}, "c": {"300 K": [37, 37, 36, 31], "600 K": [43, 42, 41, 34], "900 K": [51, 51, 50, 41]}}, "undoped_seebeck_coefficient_microvolt_per_K": {"300 K": -15, "600 K": -12, "900 K": -4}, "undoped_seebeck_coefficient_with_scattering_by_density_of_states_microvolt_per_K": {"300 K": 20, "600 K": 46, "900 K": 47}, "undoped_seebeck_coefficient_by_axis_microvolt_per_K": {"a": {"300 K": -24, "600 K": -28, "900 K": -24}, "c": {"300 K": 25, "600 K": 53, "900 K": 72}}, "undoped_conductivity_over_relaxation_time_1e18_per_ohm_m_s": {"300 K": 70, "600 K": 74, "900 K": 80}, "undoped_conductivity_over_relaxation_time_by_axis_1e18_per_ohm_m_s": {"a": {"300 K": 86, "600 K": 90, "900 K": 95}, "c": {"300 K": 37, "600 K": 43, "900 K": 51}}, "undoped_carriers_of_each_sign_per_cm3": {"300 K": 7.1e+20, "600 K": 7.9e+20, "900 K": 9.3e+20}, "fermi_level_above_the_conduction_band_bottom_eV": {"300 K": [0.09, 0.09, 0.1, 0.17], "600 K": [0.08, 0.08, 0.09, 0.16], "900 K": [0.07, 0.07, 0.08, 0.14]}, "conductivity_mass_in_electron_masses": {"300 K": [0.87, 0.87, 0.88, 0.97], "600 K": [0.96, 0.96, 0.96, 1.0], "900 K": [1.1, 1.1, 1.1, 1.1]}, "seebeck_mass_in_electron_masses": {"300 K": [2.5, 2.5, 2.5, 2.1], "600 K": [2.3, 2.3, 2.3, 2.2], "900 K": [2.2, 2.2, 2.2, 2.1]}, "highest_power_factor_over_relaxation_time_1e10_W_per_m_K2_s": {"300 K": 2.2, "600 K": 5.1, "900 K": 4.5}, "doping_at_that_power_factor_per_cm3": {"300 K": 6e+20, "600 K": 1e+21, "900 K": 1e+21}, "seebeck_coefficient_at_that_power_factor_microvolt_per_K": {"300 K": -17, "600 K": -25, "900 K": -23}, "overlap_of_these_bands_eV": 0.98}, "ground_state": {"method": "r²SCAN", "program": "dft", "energy_above_hull_meV_per_atom": 23, "magnetic_order": "none"}, "notes_on_the_results": {"notes": ["The undoped crystal's own electrons and holes change the coefficient by 10 μV/K or more up to 10²¹ per cm³ at 300 K, up to 10²¹ at 600 K and up to 10²¹ at 900 K, and the second set's often at heavier doping and lower temperature too. Those values hang on the overlap, and on giving electrons and holes the same relaxation time. r²SCAN can close a real gap. HSE06 gives these bands no gap.", "The bands have an overlap of 0.98 eV, against an overlap of 1.10 eV without spin–orbit coupling. A narrow gap or an overlap can change much with the method, and these results with it.", "Within 0.3 eV of their bottom, the conduction bands have minima at a point near k = (0.35, 0.33, 0.01) (6 valleys). Here k is in the reciprocal axes of the conventional cell. Valleys with a barrier of under 15 meV between them count as one.", "BoltzTraP2 interpolated the bands from 804 k-points that symmetry leaves distinct, and misses further points in and around the overlap by about 2 meV.", "If the real crystal has a gap, even HSE06 may leave it too narrow or closed, since the structure was relaxed without one, which can move the bonds that set it.", "The undoped values hang on the overlap, and the coefficient above all on the assumption that electrons and holes have the same relaxation time. At 300, 600 and 900 K the two sets disagree even in its sign, so the bands alone don't settle it.", "The highest power factor is sought among the dopings of 10¹⁷ to 10²¹ per cm³ that give the coefficient the carriers' own sign, and leave the Fermi level within 0.5 eV of the overlap. At 600 and 900 K it is still rising at one of those limits. At 300, 600 and 900 K its coefficient is under 100 μV/K in size, so the carriers' own conduction of heat would leave a poor thermoelectric.", "The remaining notes are on the crystal's structure and ground state.", "The crystal lies 23 meV per atom above another structure of this formula, one from our own calculations in space group R-3m too but with its atoms arranged differently."]}, "run_times": {"this_property": ["r²SCAN+SOC single point with band energies, 4 runs (7 atoms, 432 k-points): from 10 s (bands at 44 k-points) to 33 s (bands at 280 k-points) on 16 vCPUs (AMD EPYC), summing to 99 s.", "BoltzTraP2, band interpolation and Boltzmann transport (7 atoms, 9 bands, 804 irreducible k-points): 32 s on 4 vCPUs (AMD EPYC).", "BoltzTraP2, band interpolation and search for valleys (7 atoms, 9 bands, 804 irreducible k-points): 28 s on 4 vCPUs (AMD EPYC).", "Together these used 30 vCPU-minutes."]}}